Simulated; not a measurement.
{"formula": "MnS", "space_group": "F-43m", "property": "the optical frequencies, with the atoms that move in each", "method": {"name": "lattice dynamics at Γ, starting from the crystal as relaxed in r²SCAN+D4", "program": "our DFT code", "run_in": "r²SCAN+D4", "as_run": ["Our DFT code calculated the vibrations at Γ from displacements in r²SCAN+D4, for the relaxed crystal, in its magnetic order and averaged over that order's domains."], "in_general": "The harmonic frequencies at the zone centre of the primitive cell are calculated in the ground state's own method and magnetic order, for a metal or an insulator. They leave out the longitudinal shift, anharmonicity and the rest of the zone, so they can't show that a crystal is stable. Against 15 or more crystals' measurements, r²SCAN's and HSE06's highest frequency was typically 2 or 3% off, more if soft. Our DFT code gives the force constants, or VASP the forces on displaced atoms, from which our own scripts take them. The scripts impose the crystal's symmetry and the acoustic sum rule, and find the modes."}, "notes": ["Our DFT code calculated the vibrations at Γ from displacements in r²SCAN+D4, for the relaxed crystal, in its magnetic order and averaged over that order's domains."], "values": {"lowest_optical_vibration_at_Γ_in_cm⁻¹": 292, "highest_vibration_at_Γ_without_the_longitudinal_shift_in_cm⁻¹": 292}, "structure": {"cell": {"a": 5.515}, "sites": [["Mn", "4a", 0, 0, 0], ["S", "4c", 0.25, 0.25, 0.25]], "relaxed_in": "r²SCAN+D4", "starting_structure": "a measured one from the Crystallography Open Database"}, "notes_on_the_results": {"notes": ["Optical vibrations at Γ in cm⁻¹: 292 (×3). Its kinetic energy is 63% S and 37% Mn. In a polar crystal these are the transverse frequencies.", "Each element's frequency in cm⁻¹, if one of its atoms moved in every primitive cell, all in step, with the other atoms held, as a root mean square over sites and directions: Mn 177 and S 232. That leaves out the forces between an atom and its own copies, the nearest 3.9 Å away, so an atom that moved alone could be far faster. The root mean square of all the frequencies at Γ, with the three acoustic ones as zero, is 206 cm⁻¹."]}, "run_times": {"this_calculation": ["Our DFT code, r²SCAN+D4 finite-difference Γ-point phonons with their ground state (8 atoms, 5×5×5 k-mesh, spin-polarised): 4.0 min on 16 vCPUs (Intel Xeon)."]}}